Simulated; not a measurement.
{"formula": "LiAuBr4", "space_group": "P2_1/c", "property": "Bader charges", "method": {"name": "r²SCAN+rVV10, with Bader's analysis of the density", "program": "our DFT code", "known_error": "In our tests on over 100 crystals, our DFT code's and VASP's mean charges of an element differed by 0.01 e in the median, and by about 0.3 e at most, in perchlorates, where our DFT code's match a calculation with all the electrons."}, "notes": ["Sites are numbered by element in the order of the structure's list, and are given only where an element's atoms differ by 0.05 e or more.", "A Bader charge is not an oxidation state: in a salt it's usually smaller, and in an alloy it also counts how the atoms share the space.", "Our own script averages the atoms' charges, and gives any maximum of the density on a bond between two like atoms of a non-metal or metalloid to those atoms.", "The values leave out spin–orbit coupling.", "The remaining notes are on the crystal's structure and ground state.", "In our tests on compounds of Rh, Ir, Pd, Pt or Au with oxygen or a halogen, the gap in r²SCAN+rVV10 was typically 30 to 50% narrower than HSE06's, which may itself be too wide."], "caution": "The crystal's structure or ground state is in some doubt; see the notes after the results.", "values": {"mean_charges_e": {"Li": 0.91, "Au": 0.53, "Br": -0.36}, "charges_of_unlike_sites_e": {"Br1": -0.33, "Br2": -0.39}, "mean_basin_volumes_Å3": {"Li": 4.0, "Au": 20.2, "Br": 33.5}}, "structure": {"cell": {"a": 6.584, "b": 4, "c": 13.41, "beta": 116.29}, "sites": [["Li", "2a", 0, 0, 0], ["Au", "2d", 0.5, 0, 0.5], ["Br", "4e", 0.1927, 0.162, 0.8601], ["Br", "4e", 0.2984, 0.5016, 0.1164]], "relaxed_in": "r²SCAN+rVV10", "starting_structure": "a calculated one from the Open Quantum Materials Database"}, "ground_state": {"method": "r²SCAN+rVV10", "program": "our DFT code", "energy_above_hull_meV_per_atom": 0, "magnetic_order": "none"}, "notes_on_the_results": {"notes": ["The remaining notes are on the crystal's structure and ground state.", "Learned potentials relaxed some other structures of this formula and put them higher, and DFT didn't calculate them, so one may still be lower."]}, "run_times": {"this_property": ["Our DFT code, r²SCAN+rVV10 single point with Bader charges (12 atoms, 120 k-points): 31 s on 16 vCPUs (Intel Xeon)."]}}